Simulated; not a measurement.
{"material": "amorphous Al₆₁Nb₃₉ oxide", "nominal_atomic_percent": {"Al": 21.11, "Nb": 13.49, "O": 65.4}, "how_its_cells_were_made": "The learned potential PET-MAD-S 1.6 cooled 6 melts of about 99 atoms (starting temperature 3200 to 3800 K) at 71 to 84 K/ps, with its pressure corrected to DFT's, to 45% of their starting temperature, and then to 300 K in a few ps. VASP, in r²SCAN+rVV10 without spin, then relaxed each glass's atoms and volume at 0 K. Springs kept the hot anions from pairing. So fast a quench leaves more disorder than a real glass has, and the composition may really crystallise or unmix.", "cells": 6, "density": {"method": "The volume that VASP's r²SCAN+rVV10 gave after the learned potential's quench.", "known_error": "It was 4% from the measured density (root mean square) in 45 oxide glasses and dense films.", "g_per_cm3": 3.94}, "thermal_conductivity": {"method": "Calculated by the harmonic theory of Allen and Feldman, in r²SCAN+rVV10 without spin, by our plane-wave PAW DFT code. That relaxed each cell's atoms again at its volume, to 0.003 eV/Å, and found its force constants by perturbation theory, at 500 eV and Γ. They were interpolated to 4×4×4 wavevectors, with the long-ranged forces of the Born charges. A mode's diffusivity sums its couplings to the others by the heat flux, and we gave that sum's delta function a Gaussian's standard deviation of 1.3 to 1.4 meV, which is four spacings of the lower half of the modes. The modes have Bose–Einstein statistics, and the structure is frozen at every temperature. Anharmonicity, the long free paths of sound waves, any electrons' heat and a film's interfaces are left out.", "known_error": "It usually reads low, and it failed its check on films. For about 55 bulk oxide glasses at room temperature, it gave a median 0.8 of the measured value, and 0.65 to 1.1 for eight in ten. About a quarter of those were measured as diffusivities, which we multiplied by our own heat capacities. For 19 oxide and nitride films the median was 0.8 too, but that range was 0.5 to 1.6, and it predicted the changes between one laboratory's films no better than assuming none. In–Zn and In–Ga–Zn oxides read 0.45 to 0.75, and no oxide of Hf or Zr could be checked. Other temperatures are nearly unchecked, and the cold values can be much lower still, as Si₃N₄'s was at 100 K.", "numerical_tests": "In tests on three to fourteen oxide cells each, other k-points, a higher cutoff or HSE06 moved the value at 300 K by under 2%. Twice the atoms moved Al₂O₃'s by 2%, and SiO₂'s by −1 ± 8%. VASP's force constants, with our own sum, agreed within 3% in two cells.", "cautions": ["Some of these results are doubtful; see the notes after them."], "at_300_k_w_per_m_k": 1.04, "its_standard_error_over_the_cells": 0.02, "by_cell_at_300_k_w_per_m_k": {"1": 1.08, "2": 1.01, "3": 0.976, "4": 1.08, "5": 1.04, "6": 1.07}, "thermal_diffusivity_at_300_k_mm2_per_s": 0.446, "by_temperature_w_per_m_k": {"100 K": 0.455, "150 K": 0.673, "200 K": 0.836, "250 K": 0.955, "300 K": 1.04, "400 K": 1.16, "500 K": 1.22, "600 K": 1.26}, "notes_on_the_results": {"cautions": ["In cell 1, some interpolated modes away from Γ are imaginary, and are left out.", "In cell 1, halving or doubling the Gaussian changes the value at 100 K by 10%."]}}, "minimum_thermal_conductivity": {"method": "Cahill and Pohl's formula, for comparison, with the speeds of sound from Voigt's averages of VASP's r²SCAN+rVV10 elastic constants. For those a learned potential proposed how the ions follow a strain.", "known_error": "For about 75 oxides and nitrides, the value at 300 K was a median 1.0 times the measured one, and 0.7 to 1.6 for eight in ten. Such cells' Young's moduli average about a fifth under the measured ones, so the speeds are probably a tenth low.", "longitudinal_and_transverse_speeds_km_per_s": [6.46, 3.51], "at_300_k_w_per_m_k": 1.2, "at_high_temperature_w_per_m_k": 1.4}, "thermodynamics": {"method": "Our harmonic sums over the same r²SCAN+rVV10 modes of our DFT code, at constant volume.", "known_error": "They weren't checked against measurements. They leave out anharmonicity, expansion, the glass transition and the configurational entropy.", "heat_capacity_j_per_g_k": {"100 K": 0.201, "150 K": 0.332, "200 K": 0.441, "250 K": 0.528, "300 K": 0.595, "400 K": 0.686, "500 K": 0.741, "600 K": 0.776}, "vibrational_entropy_at_300_k_j_per_k_and_mole_of_atoms": 15.6, "zero_point_energy_mev_per_atom": 82.8}, "vibrations": {"method": "Our sums over the same harmonic r²SCAN+rVV10 modes and Allen–Feldman diffusivities of our DFT code, with the cells pooled. A participation ratio is 1 where all atoms share a mode's energy equally.", "known_error": "They weren't checked against measurements. In four cells of various glasses, VASP's wavenumbers agreed within about 5 cm⁻¹ (root mean square). So small a cell describes the lowest band poorly, and overstates a localised mode's participation ratio.", "columns": ["per cent of the modes", "their mean diffusivity in mm²/s", "per cent of the conductivity at 300 K", "their mean participation ratio at Γ", "per cent of the infrared intensity at Γ, by the Born charges of every cell"], "by_wavenumber_per_cm": {"0 to 100": [4.5, 0.895, 13.1, 0.26, 0.6], "100 to 200": [13.5, 0.554, 23.4, 0.4, 2.8], "200 to 300": [16.3, 0.478, 22.6, 0.46, 8.2], "300 to 400": [15.1, 0.427, 16.9, 0.46, 11.7], "400 to 500": [12.1, 0.342, 9.4, 0.4, 13.4], "500 to 600": [10.9, 0.284, 5.9, 0.33, 17.0], "600 to 700": [9.0, 0.272, 3.8, 0.29, 19.6], "700 to 800": [7.5, 0.283, 2.6, 0.25, 13.7], "800 to 900": [6.3, 0.269, 1.6, 0.21, 8.4], "900 to 1000": [4.1, 0.214, 0.7, 0.1, 3.9], "1000 to 1100": [0.7, 0.076, 0.0, 0.04, 0.8]}}, "dielectric_response": {"method": "Perturbation theory in r²SCAN+rVV10 by our DFT code, on a shifted 2×2×2 mesh, with the ions' part from the harmonic modes at Γ. One soft mode can dominate that part in a cell, so these are medians over every cell.", "known_error": "These weren't themselves checked against measurements. In 356 oxide cells both constants were a median 2% above those of a method in VASP, whose static constant erred by about 25% against measured oxides. That one was 1.6 to 1.8 times too high for five of nine films with much La or Zr, and only 0.4 to 0.6 of the four highest measured constants, those of Nb₂O₅, SrTa₂O₆, LaLuO₃ and a bismuth borate.", "electronic_dielectric_constant": 3.68, "static_dielectric_constant": 13.6, "mean_born_charges_e": {"Al": 3.1, "Nb": 5.4, "O": -2.11}}, "run_times": ["r²SCAN+rVV10 relaxation, perturbation theory with a field and Allen–Feldman sums in our DFT code, 6 runs (98 to 104 atoms): 376 to 497 s each on 16 vCPUs (AMD EPYC)."]}